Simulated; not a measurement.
{"formula": "LaScAl4", "space_group": "R-3m", "property": "Bader charges", "method": {"name": "r²SCAN, with Bader's analysis of the density", "program": "our DFT code", "known_error": "In our tests on over 100 crystals, our DFT code's and VASP's mean charges of an element differed by 0.01 e in the median, and by about 0.3 e at most, in perchlorates, where our DFT code's match a calculation with all the electrons."}, "notes": ["Sites are numbered by element in the order of the structure's list, and are given only where an element's atoms differ by 0.05 e or more.", "A Bader charge is not an oxidation state: in a salt it's usually smaller, and in an alloy it also counts how the atoms share the space.", "Our own script averages the atoms' charges, and gives any maximum of the density on a bond between two like atoms of a non-metal or metalloid to those atoms.", "Electrons between the atoms, as in an electride, count as an atom's unless the density has a maximum there."], "structure": {"cell": {"a": 5.547, "c": 27.554}, "sites": [["La", "6c", 0, 0, 0.0628], ["Sc", "6c", 0, 0, 0.4411], ["Al", "6c", 0, 0, 0.2487], ["Al", "9d", 0.5, 0, 0.5], ["Al", "9e", 0.5, 0, 0]], "relaxed_in": "r²SCAN", "starting_structure": "a calculated one, made by putting other elements into a structure from the Materials Project or the Crystallography Open Database and relaxing it with the learned potential PET-OMat"}, "values": {"mean_charges_e": {"La": 1.03, "Sc": 1.36, "Al": -0.6}, "charges_of_unlike_sites_e": {"Al1": -0.68, "Al2": -0.62, "Al3": -0.52}, "mean_basin_volumes_Å3": {"La": 22.9, "Sc": 13.9, "Al": 21.4}}, "ground_state": {"method": "r²SCAN", "program": "our DFT code", "energy_above_hull_meV_per_atom": 54, "magnetic_order": "none"}, "run_times": {"this_property": ["Our DFT code, r²SCAN single point with Bader charges (12 atoms, 392 k-points): 23 s on 4 vCPUs (AMD EPYC)."]}}